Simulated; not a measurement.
{"formula": "Cd4Te3S", "space_group": "Pmn2_1", "property": "point defect", "of": {"defect": "F on S's site"}, "method": {"name": "HSE06 supercell at one k-point, with the atoms held where r²SCAN+rVV10 left them after a search in PBEsol, and corrected for its size", "program": "VASP 6.6.1, with our DFT code for the band gap and the permittivities, and pydefect 0.10.1 for the correction"}, "notes": ["Charges from +1 to −1 were calculated, in a supercell of 48 atoms whose images lie 10.7 Å apart. There, at one mean-value k-point, away from Γ, VASP relaxed 13 defect structures with PBEsol, and then, with r²SCAN+rVV10, the best at each charge that the defect held. A relaxation stops, often at its first step in the second functional, once it is predicted to gain under 4 meV more in the first or 8 meV in the second, and that gain is counted. One that runs out of steps may have up to 50 meV left. The size correction (after Kumagai and Oba) uses a static permittivity of 9.9 to 10.5 by axis.", "Only the nearest neighbours are listed, so longer bonds may be left out.", "The remaining notes are on the crystal's structure and ground state.", "The gap in r²SCAN+rVV10 is typically 20 to 30% too narrow, by our tests.", "With spin–orbit coupling a gap in r²SCAN+rVV10 is usually too narrow, so it needn't be nearer the real one than the gap without."], "caution": "The crystal's structure or ground state is in some doubt; see the notes after the results.", "values": {"host_band_gap_eV": 1.64, "stable_charges": [1, -1], "transition_levels": [{"charges": "+1/-1", "above_valence_band_eV": 1.42, "below_conduction_band_eV": 0.22}]}, "structure": {"cell": {"a": 8.967, "b": 7.758, "c": 7.35}, "sites": [["Cd", "2a", 0, 0.1373, 0], ["Cd", "2a", 0, 0.8262, 0.4629], ["Cd", "4b", 0.2339, 0.6756, 0.0019], ["Te", "2a", 0, 0.1593, 0.6167], ["Te", "4b", 0.248, 0.3298, 0.1184], ["S", "2a", 0, 0.8284, 0.1166]], "relaxed_in": "r²SCAN+rVV10", "starting_structure": "a calculated one from the Alexandria database"}, "ground_state": {"method": "r²SCAN+rVV10", "program": "our DFT code", "energy_above_hull_meV_per_atom": 14, "magnetic_order": "none"}, "notes_on_the_results": {"notes": ["VASP then ran HSE06 on three of the defect's structures and on the perfect cell, with the atoms held. Those are the states that were stable in r²SCAN or might become so, and the hybrid hasn't tested any other charge. The valence-band top is the perfect cell's highest level, moved by r²SCAN's step from its k-point to the true top, and the gap of 1.6 eV is HSE06's by our DFT code. These values leave out spin–orbit coupling, which narrows the ground state's gap by 0.19 eV.", "As the Fermi level rises through the gap, the defect's charge goes from +1 to −1. (+1/−1) lies 1.42 eV above the valence-band top and 0.22 eV below the conduction-band bottom. It takes more than one electron at once (negative U), and there the charge 0 lies 0.20 eV higher by a hydrogen-like estimate.", "Counting from the valence-band top, the study from r²SCAN+rVV10's energies, in the same gap, has (+1/−1) at 1.22 eV.", "At a charge of +1, it has 3 Cd at 2.33 to 2.38 Å, where S had 4 Cd at 2.55 Å (of which 1 Cd is now 3.88 Å away), and lies 0.6 Å off the site, and one Cd atom has moved 0.8 Å away from the defect's site. At a charge of −1, it has 3 Cd at 2.23 to 2.52 Å, where S had 4 Cd at 2.55 Å (of which 1 Cd is now 3.35 Å away), and lies 1.3 Å off the site, and one Cd atom has moved 0.8 Å towards the defect's site.", "The remaining notes are on the crystal's structure and ground state.", "The ground state's band edges weren't searched for again with spin–orbit coupling, so its gap with that may be too wide."], "on_the_method": {"known_error": "Twenty donors' levels were 0.13 eV from measured ones on average, but the eight deeper than 0.1 eV were 0.3 off and the worst 1.2."}}, "run_times": {"this_property": ["Our DFT code, r²SCAN single point, 2 runs (16 atoms): 22 s (3×3×3 k-mesh) and 55 s (96 k-points) on 4 vCPUs (AMD EPYC).", "Our DFT code, r²SCAN single point with band energies (16 atoms, 3×3×3 k-mesh, bands at 57 k-points): 32 s on 16 vCPUs (AMD EPYC).", "Our DFT code, r²SCAN single point with band energies (16 atoms, 3×3×3 k-mesh, bands at 4 k-points): 27 s on 4 vCPUs (AMD EPYC).", "Our DFT code, HSE06 single point (16 atoms, 36 k-points): 2.6 min on 32 vCPUs (AMD EPYC).", "Our DFT code, r²SCAN single point with band energies (16 atoms, 54 k-points, bands at 4 k-points): 31 s on 4 vCPUs (AMD EPYC).", "Our DFT code, r²SCAN DFPT Γ-point phonons, permittivity and Born charges with their ground state (16 atoms, 54 k-points, 250-point k-mesh for the density and further k-points of its own for the field's response): 7.2 min on 16 vCPUs (AMD EPYC).", "pydefect, finite-size charge corrections, 14 runs: 2 to 3 s each on 4 vCPUs, summing to 30 s.", "Its runs, timed or not, include those on the perfect crystal, and the semilocal search for the defect's structures."]}}